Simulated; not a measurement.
{"conductor": "TiAl (L10)", "space_group": "P4/mmm (123)", "shape": "a free-standing wire along [110]", "atoms_in_the_bare_cut's_repeat": "Al2Ti", "nominal_diameter_nm_at_r²SCAN's_lattice": 0.47, "series": ["The wires of TiAl (L10) along [110]"], "about": "The ballistic conductance counts the channels that are open along the current, with the atoms at rest. It's the most that this perfect periodic structure could pass, with ideal contacts, and isn't a resistivity: a real line conducts far less once it's longer than a mean free path, and roughness can scatter its surface's states most.", "method": "Plane-wave PAW DFT in VASP, in r²SCAN, PBEsol and RPBE, at 450 eV, with the datasets Al and Ti_pv, about 11 Å of vacuum and no dipole correction. The structure is r²SCAN's, and in PBEsol and RPBE it's scaled evenly to that method's own bulk volume, without being relaxed again. The self-consistent run, which gives the work function, has a Gaussian smearing of 0.06 eV, and k-points that span 60 Å or more. In its fixed potential we took the bands and their slopes at 108 k-points in r²SCAN, on a mesh that is 6 times as fine near the Fermi level. Our own script then continued each level linearly across its cell of that mesh, found the chemical potential at 300 K, and averaged the number of open channels over the electrons' energies. The bulk's values are calculated likewise, along the same direction. The nominal diameter and cross-section are those of a cylinder that holds the conductor's atoms at the bulk's mean volume for an atom. The excess energy is at 0 K, over as much of the bulk crystal as its atoms make, with the rest as Al metal. That is a lower bound, as the conductor may form a richer compound before it can stand beside that element. 1 fΩ m² is 10⁻¹⁵ Ω m², and one quantum is 77.5 µS.", "structure_found_by": "Of the round cuts of about this diameter through the crystal, we took the one that breaks the fewest bonds for its girth and keeps near the formula, by a count of bonds and not by DFT. It keeps r²SCAN's bulk lattice along its axis, in the shortest repeat. PBEsol relaxed all its atoms, both as cut and from a shaken start with no symmetry. The shaken one ended no lower, to within 4 meV, so r²SCAN then relaxed the other. Longer repeats and other packings weren't searched, so it needn't be the lowest form, and a real wire might reconstruct or break up. r²SCAN's relaxation has 0.1 eV of smearing, and k-points that span 80 Å or more. With those it also tried a start with parallel moments. The cell is 0.265 eV lower with moments, so it was relaxed again with them, and the other methods start from those. Each method's final run also started from larger moments, whose state is taken, with no further relaxation, if it's over 3 meV lower. r²SCAN was also searched again with its final run's settings, from parallel and mixed moments, and the lowest settled state is taken if it's over 3 meV lower, in that method alone and with no further relaxation. Another magnetic order may be lower still.", "tests": "Our sums gave free electrons' exact conductance within 1% in one, two and three dimensions, but they can miscount at a node or a small gap, usually upwards, unless the mesh there is very fine. Several metals' bulk conductances are within about 1% of those that a second code, our DFT code, gave by another method, and CoSi's and CuAl2's within 3%. A finer mesh moved most tested bulks' by at most about 1%. In six wires, of Cu, Ru, Mo, NiAl, CoSi and NbAs, a cutoff of 600 eV, 5 Å more vacuum or denser k-points in the self-consistent run moved r²SCAN's conductance by at most 1.3%, its excess energy by 0.2% and its work function by 0.09 eV (2%). Two other settings matter more. ", "lab_check": "The conductance hasn't been checked against measurements. The work functions missed our check, on 24 clean faces of ten elements, in films of 1.5 nm or more, against Derry, Kern and Worth's recommended values (as arXiv:1902.07811 quotes them). On average r²SCAN's were 0.28 eV (5.9%) off, PBEsol's 0.20 eV (4.2%) and RPBE's 0.41 eV (8.7%), mostly too low, where our mark was 5%. Their changes between faces were 38 to 43% off, against a mark of 35%, though about 89% had the right sign.", "doubts": ["Its planes and directions are indexed in the four-atom, face-centred cell.", "Some of these results are doubtful; see the notes after them."], "results": {"r²SCAN": {"ballistic_conductance_along": {"[110]": {"in_quanta_of_2e2_over_h": 2.3, "per_area_of_the_cross_section_per_fOhm_m2": 1.04, "the_bulk's_per_fOhm_m2": 0.841, "over_the_bulk's": 1.24, "quanta_with_the_chemical_potential_shifted_by_eV": {"-0.2": 2.49, "-0.1": 2.49, "+0.1": 2.06, "+0.2": 2.64}, "percent_in_the_up_spin": 56, "conductivity_over_the_bulk's_if_all_states_had_one_lifetime": 1.57}}, "density_of_states_at_the_chemical_potential_per_eV_and_atom_of_the_conductor": 0.948, "the_bulk's_density_of_states": 0.778, "work_function_eV": 4.04, "excess_energy_eV_per_atom": 1.638, "excess_energy_per_nominal_surface_J_m2": 1.91, "moments_in_the_atoms'_spheres_muB": {"least": 0.02, "most": 1.41, "sum": 1.45}, "another_state_of_the_spins": {"from": "larger starting moments", "the_cell's_energy_over_the_state_above_eV": 0.01, "moments_muB": {"least": 0.01, "most": 1.52, "sum": 1.54}}}, "PBEsol": {"lengths_scaled_by": 0.9942, "ballistic_conductance_along": {"[110]": {"in_quanta_of_2e2_over_h": 2.99, "per_area_of_the_cross_section_per_fOhm_m2": 1.37, "the_bulk's_per_fOhm_m2": 0.887, "over_the_bulk's": 1.54, "quanta_with_the_chemical_potential_shifted_by_eV": {"-0.2": 2.88, "-0.1": 2.89, "+0.1": 3.53, "+0.2": 3.11}, "percent_in_the_up_spin": 65, "conductivity_over_the_bulk's_if_all_states_had_one_lifetime": 1.81}}, "density_of_states_at_the_chemical_potential_per_eV_and_atom_of_the_conductor": 1.41, "the_bulk's_density_of_states": 0.891, "work_function_eV": 3.85, "excess_energy_eV_per_atom": 1.706, "excess_energy_per_nominal_surface_J_m2": 2.01, "moments_in_the_atoms'_spheres_muB": {"least": 0.03, "most": 1.17, "sum": 1.23}}, "RPBE": {"lengths_scaled_by": 1.0112, "ballistic_conductance_along": {"[110]": {"in_quanta_of_2e2_over_h": 2.68, "per_area_of_the_cross_section_per_fOhm_m2": 1.18, "the_bulk's_per_fOhm_m2": 0.842, "over_the_bulk's": 1.41, "quanta_with_the_chemical_potential_shifted_by_eV": {"-0.2": 2.93, "-0.1": 2.53, "+0.1": 3.22, "+0.2": 3.5}, "percent_in_the_up_spin": 62, "conductivity_over_the_bulk's_if_all_states_had_one_lifetime": 1.72}}, "density_of_states_at_the_chemical_potential_per_eV_and_atom_of_the_conductor": 1.17, "the_bulk's_density_of_states": 0.905, "work_function_eV": 3.78, "excess_energy_eV_per_atom": 1.449, "excess_energy_per_nominal_surface_J_m2": 1.65, "moments_in_the_atoms'_spheres_muB": {"least": 0.02, "most": 1.24, "sum": 1.28}}}, "agreement_on_the_conductance_per_area": {"[110]": {"range_across_methods_as_percent_of_their_mean": 27, "it_is": "above the bulk's in every method"}}, "inside_the_wire": {"about": "In r²SCAN. The shares of the conductance along [110] weigh each state by its projections on the atoms' spheres, which favour d orbitals.", "a_bond_joins_atoms_of_the_ideal_cut_within_A": 3.37, "percent_of_the_bulk's_bonds_lost": 56, "mean_change_in_a_bond's_length_percent": -2.7, "widest_distance_across_between_nuclei_A": 2.8, "percent_of_atoms_that_lost_a_bond": 100, "percent_of_the_conductance_on_those": 100}, "structure_in_r²SCAN": {"repeat_A": [[2.8119, 0.0, 0.0]], "currents'_directions": {"[110]": [1.0, 0.0, 0.0]}, "atoms_A": [["Al", 0.0, 2.118, 5.502], ["Ti", 1.406, 3.525, 7.312], ["Al", 0.0, 4.932, 5.502]], "their_moments_muB": [0.02, 1.45, 0.02]}, "notes_on_the_results": {"doubts": ["The density hadn't fully settled in the relaxation's last step, so the structure and the moments that are listed with it are less sure.", "It has moments in r²SCAN, unlike the bulk in these runs. r²SCAN tends to overestimate a metal's moments, so they may be too large or spurious.", "In r²SCAN two starts ended in different states of the spins. "]}, "run_times": ["r²SCAN relaxation of a bulk crystal, in VASP, 3 runs (1 to 2 atoms): 12 to 28 s each on 16 vCPUs (AMD EPYC).", "r²SCAN bands of a bulk crystal, in VASP (2 atoms): 629 s on 16 vCPUs (Intel Xeon).", "PBEsol relaxation of a bulk crystal, in VASP, 4 runs (1 to 2 atoms): 6 to 22 s each on 16 vCPUs (AMD EPYC).", "PBEsol bands of a bulk crystal, in VASP (2 atoms): 284 s on 16 vCPUs (AMD EPYC).", "RPBE relaxation of a bulk crystal, in VASP, 4 runs (1 to 2 atoms): 6 to 23 s each on 16 vCPUs (AMD EPYC).", "RPBE bands of a bulk crystal, in VASP (2 atoms): 62 s on 16 vCPUs (AMD EPYC).", "PBEsol relaxation of a wire, in VASP, 2 runs (3 atoms): 26 to 27 s each on 16 vCPUs (AMD EPYC).", "r²SCAN relaxation of a wire, in VASP, 2 runs (3 atoms): 90 to 373 s each on 16 vCPUs (AMD EPYC, Intel Xeon).", "r²SCAN single point of a wire, in VASP, 3 runs (3 atoms): 101 to 184 s each on 16 vCPUs (AMD EPYC, Intel Xeon).", "r²SCAN bands of a wire, in VASP (3 atoms): 652 s on 16 vCPUs (AMD EPYC).", "r²SCAN single point of a bulk crystal, in VASP, 2 runs (1 to 2 atoms): 20 to 64 s each on 16 vCPUs (AMD EPYC).", "PBEsol bands of a wire, in VASP (3 atoms): 116 s on 16 vCPUs (AMD EPYC).", "PBEsol single point of a wire, in VASP (3 atoms): 34 s on 16 vCPUs (AMD EPYC).", "PBEsol single point of a bulk crystal, in VASP, 2 runs (1 to 2 atoms): 5 to 41 s each on 16 vCPUs (AMD EPYC).", "RPBE bands of a wire, in VASP (3 atoms): 171 s on 16 vCPUs (AMD EPYC).", "RPBE single point of a wire, in VASP (3 atoms): 33 s on 16 vCPUs (AMD EPYC).", "RPBE single point of a bulk crystal, in VASP, 2 runs (1 to 2 atoms): 37 to 54 s each on 16 vCPUs (AMD EPYC)."]}